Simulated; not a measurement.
{"series": "Permittivity and gap: rutile TiO₂ with 1 Hf for Ti in 8 formula units, as a (hkl) film clamped to the lattice of MoO₂", "what_changes": "the film's plane", "about": "These values are gathered from the members' own records, and the series may have further members that aren't given here. A pair of members is compared in the methods that have both. The methods disagree on it if two put it in opposite orders, each by more than any stated margin, and it's otherwise too close to tell if one is within that margin. Signs are counted likewise. A percentage is null where the mean size is within the margin. Agreement between methods doesn't show that they're right.", "quantities": [{"quantity": "1000 over the static permittivity normal to the film", "methods_and_checks": ["DFT in VASP at 0 K, in small ordered cells, from structures that the learned potential PET-MAD proposed. Each functional has its own relaxations. A ferroelectric cell's permittivity is that of one frozen domain. So a dopant or strain that makes it more polar can lower it here, and yet raise it at room temperature, by bringing the Curie point nearer. No such permittivity has a check against measurements. Of the checks against measurements that bear on such cells, r²SCAN+rVV10 passed 1 and missed 4, as the members' records say. It missed the check of changes with doping and alloying. A doped cell is one arrangement in one shape of cell, either of which can decide the sign of a change. Undoped rutile TiO₂ is much too soft here. Its permittivity in r²SCAN+rVV10 is about 270 along a and 440 along c, against a measured 90 and 167 at room temperature, and 115 and 251 at 4 K (Samara and Peercy). So it probably turns polar too readily with strain or dopants. In PBEsol even the stress-free crystal distorts, by its vibration at (½, ½, ¼), which the real one doesn't."], "members": [{"member": "(101)", "note": "By formal charges, its ions' shifts give a polarisation in µC/cm² of 6.2 in r²SCAN+rVV10, 6.5 in PBEsol and 4.6 in the LDA. Its own record lists a doubt.", "r²SCAN+rVV10": 6.8, "PBEsol": 6.3, "LDA": 6.6}, {"member": "(110)", "note": "By formal charges, its ions' shifts give a polarisation in µC/cm² of 5.9 in r²SCAN+rVV10, 5.8 in PBEsol and 5.3 in the LDA. Its own record lists a doubt.", "r²SCAN+rVV10": 13.7, "PBEsol": 11.1, "LDA": 14.9}], "agreement": {"margin": 0.4, "all methods": {"on_each_member's_sign": {"agree": 2, "disagree": 0}, "on_each_pair's_order": {"agree": 1, "disagree": 0}}, "PBEsol against r²SCAN+rVV10": {"on_each_member's_sign": {"agree": 2, "disagree": 0}, "on_each_pair's_order": {"agree": 1, "disagree": 0}, "mean_difference": -1.55, "mean_absolute_difference_as_percent_of_the_mean_size": 15.1, "mean_absolute_difference_in_changes_between_members_as_percent_of_their_mean_size": 30.4}, "LDA against r²SCAN+rVV10": {"on_each_member's_sign": {"agree": 2, "disagree": 0}, "on_each_pair's_order": {"agree": 1, "disagree": 0}, "mean_difference": 0.5, "mean_absolute_difference_as_percent_of_the_mean_size": 6.8, "mean_absolute_difference_in_changes_between_members_as_percent_of_their_mean_size": 20.3}}}, {"quantity": "1000 over the mean static permittivity", "methods_and_checks": ["DFT in VASP at 0 K, in small ordered cells, from structures that the learned potential PET-MAD proposed. Each functional has its own relaxations. A ferroelectric cell's permittivity is that of one frozen domain. So a dopant or strain that makes it more polar can lower it here, and yet raise it at room temperature, by bringing the Curie point nearer. No such permittivity has a check against measurements. Of the checks against measurements that bear on such cells, r²SCAN+rVV10 passed 1 and missed 4, as the members' records say. It missed the check of changes with doping and alloying. A doped cell is one arrangement in one shape of cell, either of which can decide the sign of a change. Undoped rutile TiO₂ is much too soft here. Its permittivity in r²SCAN+rVV10 is about 270 along a and 440 along c, against a measured 90 and 167 at room temperature, and 115 and 251 at 4 K (Samara and Peercy). So it probably turns polar too readily with strain or dopants. In PBEsol even the stress-free crystal distorts, by its vibration at (½, ½, ¼), which the real one doesn't."], "members": [{"member": "(101)", "note": "By formal charges, its ions' shifts give a polarisation in µC/cm² of 6.2 in r²SCAN+rVV10, 6.5 in PBEsol and 4.6 in the LDA. Its own record lists a doubt.", "r²SCAN+rVV10": 7.5, "PBEsol": 7.7, "LDA": 6.2}, {"member": "(110)", "note": "By formal charges, its ions' shifts give a polarisation in µC/cm² of 5.9 in r²SCAN+rVV10, 5.8 in PBEsol and 5.3 in the LDA. Its own record lists a doubt.", "r²SCAN+rVV10": 17.0, "PBEsol": 14.7, "LDA": 17.0}], "agreement": {"margin": 0.4, "all methods": {"on_each_member's_sign": {"agree": 2, "disagree": 0}, "on_each_pair's_order": {"agree": 1, "disagree": 0}}, "PBEsol against r²SCAN+rVV10": {"on_each_member's_sign": {"agree": 2, "disagree": 0}, "on_each_pair's_order": {"agree": 1, "disagree": 0}, "mean_difference": -1.05, "mean_absolute_difference_as_percent_of_the_mean_size": 10.2, "mean_absolute_difference_in_changes_between_members_as_percent_of_their_mean_size": 26.3}, "LDA against r²SCAN+rVV10": {"on_each_member's_sign": {"agree": 2, "disagree": 0}, "on_each_pair's_order": {"agree": 1, "disagree": 0}, "mean_difference": -0.65, "mean_absolute_difference_as_percent_of_the_mean_size": 5.3, "mean_absolute_difference_in_changes_between_members_as_percent_of_their_mean_size": 13.7}}}, {"quantity": "the permittivity between fields of ±1 MV/cm normal to the film", "methods_and_checks": ["DFT in VASP at 0 K, in small ordered cells, from structures that the learned potential PET-MAD proposed. Each functional has its own relaxations. Of the checks against measurements that bear on such cells, r²SCAN+rVV10 passed none and missed 1, as the members' records say. A doped cell is one arrangement in one shape of cell, either of which can decide the sign of a change."], "members": [{"member": "(101)", "note": "Its own record lists a doubt.", "r²SCAN+rVV10": 154.0, "PBEsol": 164.0, "LDA": 154.0}, {"member": "(110)", "note": "Its own record lists a doubt.", "r²SCAN+rVV10": 71.6, "PBEsol": 86.3, "LDA": 66.0}], "agreement": {"margin": 4.6, "all methods": {"on_each_member's_sign": {"agree": 2, "disagree": 0}, "on_each_pair's_order": {"agree": 1, "disagree": 0}}, "PBEsol against r²SCAN+rVV10": {"on_each_member's_sign": {"agree": 2, "disagree": 0}, "on_each_pair's_order": {"agree": 1, "disagree": 0}, "mean_difference": 12.4, "mean_absolute_difference_as_percent_of_the_mean_size": 10.9, "mean_absolute_difference_in_changes_between_members_as_percent_of_their_mean_size": 5.7}, "LDA against r²SCAN+rVV10": {"on_each_member's_sign": {"agree": 2, "disagree": 0}, "on_each_pair's_order": {"agree": 1, "disagree": 0}, "mean_difference": -2.8, "mean_absolute_difference_as_percent_of_the_mean_size": 2.5, "mean_absolute_difference_in_changes_between_members_as_percent_of_their_mean_size": 6.8}}}, {"quantity": "the gap, in eV", "methods_and_checks": ["DFT in VASP at 0 K, in small ordered cells, from structures that the learned potential PET-MAD proposed. Each functional has its own relaxations, but for the hybrids and any G₀W₀, which are on the r²SCAN+rVV10 structures. Of the checks against measurements that bear on such cells, HSE06 passed 1 and missed none, as the members' records say. A doped cell is one arrangement in one shape of cell, either of which can decide the sign of a change."], "members": [{"member": "(101)", "note": "Its own record lists a doubt.", "r²SCAN+rVV10": 2.49, "PBEsol": 2.16, "LDA": 2.07, "HSE06": 3.67, "dielectric-dependent hybrid": 3.46}, {"member": "(110)", "note": "Its own record lists a doubt.", "r²SCAN+rVV10": 2.53, "PBEsol": 2.15, "LDA": 2.09, "HSE06": 3.7, "dielectric-dependent hybrid": 3.52}], "agreement": {"margin": 0.02, "all methods": {"on_each_member's_sign": {"agree": 2, "disagree": 0}, "on_each_pair's_order": {"agree": 0, "disagree": 0, "too_close_to_tell": 1}}, "PBEsol against r²SCAN+rVV10": {"on_each_member's_sign": {"agree": 2, "disagree": 0}, "on_each_pair's_order": {"agree": 0, "disagree": 0, "too_close_to_tell": 1}, "mean_difference": -0.355, "mean_absolute_difference_as_percent_of_the_mean_size": 14.1, "mean_absolute_difference_in_changes_between_members_as_percent_of_their_mean_size": 125.0}, "LDA against r²SCAN+rVV10": {"on_each_member's_sign": {"agree": 2, "disagree": 0}, "on_each_pair's_order": {"agree": 0, "disagree": 0, "too_close_to_tell": 1}, "mean_difference": -0.43, "mean_absolute_difference_as_percent_of_the_mean_size": 17.1, "mean_absolute_difference_in_changes_between_members_as_percent_of_their_mean_size": 50.0}, "HSE06 against r²SCAN+rVV10": {"on_each_member's_sign": {"agree": 2, "disagree": 0}, "on_each_pair's_order": {"agree": 1, "disagree": 0}, "mean_difference": 1.18, "mean_absolute_difference_as_percent_of_the_mean_size": 46.8, "mean_absolute_difference_in_changes_between_members_as_percent_of_their_mean_size": 25.0}, "dielectric-dependent hybrid against r²SCAN+rVV10": {"on_each_member's_sign": {"agree": 2, "disagree": 0}, "on_each_pair's_order": {"agree": 1, "disagree": 0}, "mean_difference": 0.98, "mean_absolute_difference_as_percent_of_the_mean_size": 39.0, "mean_absolute_difference_in_changes_between_members_as_percent_of_their_mean_size": 50.0}}}]}